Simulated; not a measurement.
{"formula": "CuB2O4", "space_group": "I-42d", "property": "magnetic ground state among collinear orders", "method": {"name": "r²SCAN", "program": "dft", "known_error": "On insulators without a U in our tests, it told rightly whether a magnet has a net moment or is an antiferromagnet in 124 of 135, missed measured ordered moments by 0.4 μB on average, and gave an order to 9 of 22 that really have none. Its competing phases and elements may have used one too. Put on one zero, their energies agreed within 0.13 meV per atom in nine of ten, but about one magnetic run in fifty ended in another state."}, "notes": ["The moments are spins alone, and a site's is that within a sphere whose radius is about 0.4 of its atom's shortest bond.", "A label such as Cu1 counts that element's sites, in the structure's order."], "caution": "Some of these results are doubtful; see the notes after them.", "values": {"magnetic_order": "ferrimagnetic", "kind_of_order_is_decided_in_this_method": false, "net_moment_μB_per_formula_unit": 0.67, "magnetisation_T": 0.13, "site_moments_μB": {"Cu1": [0.69, -0.69], "Cu2": 0.7, "O1": 0.06, "O2": 0.05, "O3": [0.06, -0.06], "O4": 0.07}, "list_of_orders": [{"order": "the ground state's order (spins opposed in half of the Cu1–Cu2 pairs at 3.68 Å, none of the Cu2–Cu2 pairs at 4.50 Å and none at 4.78 Å)", "energy_meV_per_magnetic_atom": -3.8}, {"order": "spins opposed in half of the Cu1–Cu2 pairs at 3.68 Å, all of the Cu2–Cu2 pairs at 4.50 Å and none at 4.78 Å", "energy_meV_per_magnetic_atom": -3.8}, {"order": "spins opposed in half of the Cu1–Cu2 pairs at 3.68 Å, half of the Cu2–Cu2 pairs at 4.50 Å and half at 4.78 Å", "energy_meV_per_magnetic_atom": -3.6}, {"order": "parallel spins", "energy_meV_per_magnetic_atom": 0}, {"order": "spins opposed in all of the Cu1–Cu2 pairs at 3.68 Å, none of the Cu2–Cu2 pairs at 4.50 Å and none at 4.78 Å", "energy_meV_per_magnetic_atom": 1.4}]}, "structure": {"cell": {"a": 11.483, "c": 5.626}, "sites": [["Cu", "4a", 0, 0, 0], ["Cu", "8d", 0.4182, 0.25, 0.125], ["B", "8d", 0.9995, 0.25, 0.125], ["B", "16e", 0.1477, 0.6851, 0.4473], ["O", "8d", 0.2528, 0.25, 0.125], ["O", "8d", 0.5837, 0.25, 0.125], ["O", "16e", 0.0697, 0.6588, 0.2448], ["O", "16e", 0.074, 0.1879, 0.2979]], "relaxed_in": "r²SCAN", "starting_structure": "a measured one from the Crystallography Open Database"}, "measured": ["The measured magnetic order is antiferromagnetic, in an incommensurate helix, at low temperature (quoted by Zvereva et al., arXiv:1912.02623, 2019).", "A real order can be non-collinear, or repeat over a longer distance than any of the few arrangements that are calculated."], "ground_state": {"method": "r²SCAN", "program": "dft", "energy_above_hull_meV_per_atom": 0}, "notes_on_the_results": {"notes": ["By their coarse meshes of k-points, the list's energies can be several meV off.", "The magnetic order is undecided, since the lowest states are too close to rank with confidence. One of them has opposed spins and no net moment, and the values are for another. Spins are opposed in half of the Cu1–Cu2 pairs at 3.68 Å and in none of the Cu2–Cu2 pairs at 4.50 Å.", "This is the lowest state found from 16 collinear starts. The list's distances and energies, per Cu, are from rougher runs with fewer k-points, on the structure relaxed from parallel spins. With the full k-points, and relaxed only where that promised a gain, this state lies 3.8 meV per Cu below parallel spins. Relaxing this order promised next to no gain, so its structure is the one to which the parallel start relaxed. The gap depends on the order: in r²SCAN and on the same k-points, another state, with opposed spins and no net moment, has a gap that is 0.13 eV wider. The list leaves out further states, from −3.5 up.", "Without a U, the gap in r²SCAN of a compound with moments on an open d shell can be several times too narrow."]}}